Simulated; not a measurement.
{"formula": "Ba2Zn4InGa3", "space_group": "P-4m2", "property": "Bader charges", "method": {"name": "r²SCAN, with Bader's analysis of the density", "program": "our DFT code", "known_error": "In our tests on over 100 crystals, our DFT code's and VASP's mean charges of an element differed by 0.01 e in the median, and by about 0.3 e at most, in perchlorates, where our DFT code's match a calculation with all the electrons."}, "notes": ["Sites are numbered by element in the order of the structure's list, and are given only where an element's atoms differ by 0.05 e or more.", "A Bader charge is not an oxidation state: in a salt it's usually smaller, and in an alloy it also counts how the atoms share the space.", "Our own script averages the atoms' charges, and gives any maximum of the density on a bond between two like atoms of a non-metal or metalloid to those atoms.", "Electrons between the atoms, as in an electride, count as an atom's unless the density has a maximum there."], "structure": {"cell": {"a": 4.525, "c": 11.118}, "sites": [["Ba", "2g", 0, 0.5, 0.2413], ["Zn", "1a", 0, 0, 0], ["Zn", "1b", 0.5, 0.5, 0], ["Zn", "2g", 0, 0.5, 0.6402], ["In", "1c", 0.5, 0.5, 0.5], ["Ga", "1d", 0, 0, 0.5], ["Ga", "2g", 0, 0.5, 0.8782]], "relaxed_in": "r²SCAN", "starting_structure": "a calculated one from the Alexandria database"}, "values": {"mean_charges_e": {"Ba": 1.21, "Zn": -0.24, "In": -0.15, "Ga": -0.43}, "charges_of_unlike_sites_e": {"Zn1": -0.16, "Zn2": -0.16, "Zn3": -0.33, "Ga1": -0.33, "Ga2": -0.48}, "mean_basin_volumes_Å3": {"Ba": 26.5, "Zn": 19.9, "In": 25.6, "Ga": 23.1}}, "ground_state": {"method": "r²SCAN", "program": "our DFT code", "energy_above_hull_meV_per_atom": 43, "magnetic_order": "none"}, "run_times": {"this_property": ["Our DFT code, r²SCAN single point with Bader charges (10 atoms, 384 k-points): 38 s on 4 vCPUs (AMD EPYC)."]}}